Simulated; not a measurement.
{"property": "core-level binding energies and their shifts (XPS)", "surface": "bare Si(100), with buckled dimers (p(2×2))", "species": "ClF3 (chlorine trifluoride), after a reaction on the surface. It is split into Cl (bonded to the surface's Si) and 3 × F (bonded to the surface's Si). Within the adsorbate 3 Cl–F bonds opened.", "structure_from": "r²SCAN+rVV10 in our DFT code relaxed it, after a search with a learned potential. That search was for the whole adsorbate and met this product on the way, so other products may lie lower, and the barrier to it wasn't calculated. In that functional it lies at -15.07 eV from the clean slab and the free adsorbate.", "series": ["Core levels of the products of the adsorption of fluorinating gases on bare Si(100), with buckled dimers (p(2×2)), changing the gas", "Core levels of the products of the adsorption of the compounds MF3 on bare Si(100), with buckled dimers (p(2×2)), changing the central atom M", "Core levels of the products of the adsorption of ClF3 on the bare (100) faces of group IV, changing the crystal", "Core levels of the products of the adsorption of ClF3 on Si(100), changing how the surface is ended"], "slab": "The slab was cut from the bulk crystal, with 7 atomic layers and an H-capped back. The lowest 2 layers and their H are held. Here its cell has 56 Si, 16 H, Cl and 3 F in all, on 1.18 nm², which makes 0.85 of the added species per nm². The p(2×2) buckling stands in for the real face's closely related c(4×2).", "definition": "A binding energy is the energy that takes one electron out of that atom's core shell, with the other electrons relaxed and the nuclei held, as in the main line of an X-ray photoelectron spectrum (XPS). It counts from the clean face's vacuum level, with the substrate's own lines held where they are on the clean face, as spectra are aligned in practice. A measured spectrum counts from the sample's Fermi level, and so lies several eV lower, so it's the distances between the lines here, the substrate's included, that compare with one. A shift is this line less the other, so that a positive one is a higher binding energy. Its initial-state part is the change in the depth of the shell's Kohn–Sham level without a hole, and its final-state part is the rest, which is negative where the hole is better screened. Satellites, multiplets and vibrations are left out.", "method": "Plane-wave PAW DFT in VASP 6.6.1, in r²SCAN, HSE06 and PBEsol, all on that one structure, with a cutoff of 450 eV, real-space projectors, Gaussian smearing of 0.05 eV, a shifted 2×2 mesh, and the Coulomb kernel cut off across the vacuum. The PAW files are Si_GW, H, Cl_GW and F. Each energy is the difference of two self-consistent total energies, with and without the hole (ΔSCF). The hole is spherical and has no spin, and the rest of the core is frozen. The runs have no spin. The electron leaves the slab. Our own classical correction turns the thin slab, with a hole in every cell, into a thick solid with one hole. It treats the hole as a charge in a layered dielectric (after Komsa and Pasquarello, Phys. Rev. Lett. 110, 095505, 2013), whose permittivity is the slab's own answer to a field in r²SCAN. With a hole the bands' fillings are held, with few or no empty bands, so VASP's warnings of too few bands and of their order are expected. The energy is minimised until a step gains under 3 meV, or for at most 16 steps (twice, if those still gain over 30), in PBEsol from the ground state's orbitals, and then in each other functional from the last one's. That aims at the state which grows out of the ground state, though where the hole pulls an empty level down, electrons can drift into it. HSE06 took one point of that mesh, plus r²SCAN's change from there to the whole mesh. Charges are Bader's, from critic2, and count the hole's own. They're only a rough guide to a shift, since a hole makes its atom's basin swell, and the border between two atoms of one element moves easily. So a species' gain of Bader electrons overstates what the hole draws from the slab, most of all where its atom is bonded to the surface. A bond here is a distance within about 0.4 Å of the sum of two covalent radii.", "scale": "The calculation gives only differences, so each functional is made to match one measured line of each element, which no shift depends on: Cl 2p3/2 at 207.39 eV in HCl gas (as given by Beach, 1985); F 1s at 694.31 eV in HF gas (as given by Beach, 1985); Si 2p3/2 at 107.1 eV in SiH4 gas (our estimate from the 107.3 eV that Ozaki et al., 2016 give for Si 2p, which we take for the doublet's centre).", "known_errors": "Our lab check was on bare and ended faces of Si, Ge, diamond and SiC, small organic molecules on Si and Ge, and bare III–V faces. r²SCAN missed 31 measured shifts between two lines of one element in one sample by 0.12 eV on average, or 25% of their mean size (HSE06 by 0.12 eV and PBEsol by 0.14 eV), and by 0.6 at most, and had the right sign in 24 of the 25 of 0.2 eV or more. It missed 6 distances between lines of unlike elements by 0.17 eV on average, or 0.06% (HSE06 by 0.16 eV and PBEsol by 0.24 eV), and by 0.3 at most. In a change of those from one species or surface to another it missed by 0.23 eV, or 25% of the changes' mean size. That met our own marks. On the molecules by which we chose the PAW files, r²SCAN's shifts differed on average from those of all-electron PySCF, whose whole core relaxes, by 0.09 eV for Cl (3%; 7 molecules; 0.03 eV in the final-state part alone), 0.03 eV for F (3%; 8 molecules; 0.01 eV in the final-state part alone) and 0.18 eV for Si (7%; 6 molecules; 0.11 eV in the final-state part alone). In tests on a few insulators and semiconductors, a line moved by 0.03 eV on average and 0.16 at most with the holes twice as far apart, at the same coverage (21 holes, in PBEsol); by 0.03 eV on average and 0.10 at most with a thicker slab (9 holes, in PBEsol); by 0.01 eV on average and 0.08 at most with a finer k-mesh (15 holes, in PBEsol); by 0.03 eV on average and 0.13 at most with a cutoff of 600 eV and exact projectors (9 holes, in r²SCAN). No shift of a surface species from a free molecule was checked against measurements, and such a one also has the error of the face's vacuum level. The lines are for this coverage, and include the field of the species in the other cells. In three PBEsol tests outside metals, a quarter of the coverage moved a line by 0.14 to 0.37 eV, or 14 to 27% of the species' change to the vacuum level. A line also depends on its structure: bonds 0.02 Å shorter moved one molecule's Hf 4f by 0.22 eV.", "substrate": {"about": "Its own lines are of a hole on one atom near the clean slab's middle, which is only 4 Å under its outermost atoms, moved by their initial-state shifts to the mean of that element's atoms there.", "binding_energy_eV": {"Si 2p3/2": {"r²SCAN": 104.24, "HSE06": 104.29, "PBEsol": 104.34}}, "standard_deviation_of_those_atoms'_levels_in_r²SCAN_eV": {"Si": 0.17}, "electronic_permittivity_in_the_slab's_middle_in_r²SCAN": 12.2, "change_of_the_vacuum_level_from_the_clean_face's_in_r²SCAN_eV": 0.56}, "lines": [{"line": "Cl 2p3/2", "atom": "Cl1", "which_is": "Cl, bonded to Si of the surface", "atoms_like_it_with_itself": 1, "bond_lengths_ang": {"surface Si": [2.07]}, "height_over_the_clean_face's_outermost_heavy_atom_ang": 1.7, "binding_energy_eV": {"r²SCAN": 203.96, "HSE06": 203.89, "PBEsol": 203.9}, "shifts": [{"from": "free ClF3's Cl bonded to 3 F", "eV": {"r²SCAN": -8.82, "HSE06": -9.23, "PBEsol": -8.68}, "initial-state_part_in_r²SCAN_eV": -6.07, "final-state_part_in_r²SCAN_eV": -2.75}], "in_r²SCAN": {"bader_charge_without_and_with_the_hole_e": [-0.74, -0.01], "species'_gain_of_bader_electrons_with_the_hole": 0.25, "correction_for_the_hole's_images_already_included_eV": 2.58}}, {"line": "F 1s", "atom": "F2", "which_is": "F, bonded to Si of the surface", "atoms_like_it_with_itself": 3, "bond_lengths_ang": {"surface Si": [1.61]}, "height_over_the_clean_face's_outermost_heavy_atom_ang": 1.2, "binding_energy_eV": {"r²SCAN": 690.52, "HSE06": 690.4, "PBEsol": 690.43}, "shifts": [{"from": "free ClF3's F bonded to Cl (the mean of 3 such atoms, at 693.16 eV in r²SCAN, which lie from 692.35 to 694.77)", "eV": {"r²SCAN": -2.64, "HSE06": -2.71, "PBEsol": -2.74}, "initial-state_part_in_r²SCAN_eV": -1.19, "final-state_part_in_r²SCAN_eV": -1.45}], "in_r²SCAN": {"bader_charge_without_and_with_the_hole_e": [-0.85, -0.05], "species'_gain_of_bader_electrons_with_the_hole": 0.17, "range_of_the_like_atoms'_initial-state_shifts_from_this_one_eV": [-0.1, 0.0], "correction_for_the_hole's_images_already_included_eV": 2.53}}, {"line": "Si 2p3/2", "atom": "Si3", "which_is": "surface Si bonded to 3 Si, and to F of the species", "atoms_like_it_with_itself": 3, "bond_lengths_ang": {"Si": [2.36, 2.36, 2.42], "species F": [1.61]}, "height_over_the_clean_face's_outermost_heavy_atom_ang": -0.3, "binding_energy_eV": {"r²SCAN": 105.44, "HSE06": 105.51, "PBEsol": 105.41}, "shifts": [{"from": "the substrate's own line", "eV": {"r²SCAN": 1.2, "HSE06": 1.21, "PBEsol": 1.07}, "initial-state_part_in_r²SCAN_eV": 0.78, "final-state_part_in_r²SCAN_eV": 0.42}], "in_r²SCAN": {"bader_charge_without_and_with_the_hole_e": [0.83, -0.24], "range_of_the_like_atoms'_initial-state_shifts_from_this_one_eV": [-0.13, 0.02], "correction_for_the_hole's_images_already_included_eV": 2.29}}, {"line": "Si 2p3/2", "atom": "Si4", "which_is": "surface Si bonded to 3 Si, and to Cl of the species", "atoms_like_it_with_itself": 1, "bond_lengths_ang": {"Si": [2.35, 2.36, 2.41], "species Cl": [2.07]}, "height_over_the_clean_face's_outermost_heavy_atom_ang": -0.3, "binding_energy_eV": {"r²SCAN": 105.07, "HSE06": 105.13, "PBEsol": 105.09}, "shifts": [{"from": "the substrate's own line", "eV": {"r²SCAN": 0.83, "HSE06": 0.84, "PBEsol": 0.75}, "initial-state_part_in_r²SCAN_eV": 0.57, "final-state_part_in_r²SCAN_eV": 0.26}], "in_r²SCAN": {"bader_charge_without_and_with_the_hole_e": [0.64, -0.51], "correction_for_the_hole's_images_already_included_eV": 2.31}}], "agreement_of_the_functionals": {"shifts_whose_sign_they_agree_on": 4, "shifts_whose_sign_they_disagree_on": 0, "their_mean_span": "0.22 eV, or 7% of the shifts' mean size"}, "clean_face's_top_atoms'_binding_energies_in_r²SCAN_eV": ["Si bonded to 3 Si, 0.0 Å deep: 103.74", "Si bonded to 4 Si, 1.5 Å deep: 104.27", "Si bonded to 3 Si, 0.7 Å deep: 104.46"], "structure": {"about": "In Å, with z along the outward normal. The atoms with lines are numbered, and the rest of the species and the slab's nearest atoms follow.", "cell_ang": [[10.872, 0.0, 0.0], [0.0, 10.872, 0.0], [0.0, 0.0, 21.0]], "atoms": ["Cl1 0.00 0.00 0.00", "F2 2.84 2.59 -0.43", "Si3 3.23 2.17 -1.93", "Si4 0.46 -0.51 -1.95", "F 5.32 0.08 -0.43", "F 2.56 -2.61 -0.44", "Si 4.95 0.47 -1.94", "Si 2.18 -2.20 -1.94", "Si 1.41 1.28 -3.15", "Si -1.33 -1.50 -3.12", "Si 4.11 3.97 -3.16", "Si 1.30 -4.01 -3.16", "Si 4.01 -1.32 -3.14", "Si 6.75 1.45 -3.11", "Si 2.71 -0.02 -4.62", "Si -0.01 -2.70 -4.64", "Si 5.43 2.66 -4.63"]}, "run_times": ["the ground state of a slab in VASP, in PBEsol and then r²SCAN, with its answer to a field (76 atoms): 532 s on 16 vCPUs (AMD EPYC).", "the ground state of a slab in VASP, in PBEsol and then r²SCAN and then HSE06 (76 atoms): 414 s on 16 vCPUs (Intel Xeon).", "a core hole of a slab in VASP, in PBEsol and then r²SCAN, 4 runs (76 atoms): 159 to 362 s each on 16 vCPUs (AMD EPYC).", "a core hole of a slab in VASP, in PBEsol and then r²SCAN and then HSE06, 4 runs (76 atoms): 222 to 311 s each on 16 vCPUs (AMD EPYC)."]}